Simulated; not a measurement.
{"material": "an amorphous solid of 37.5% Li, 12.5% P, 50.0% S by atoms", "nominal_atomic_percent": {"Li": 37.5, "P": 12.5, "S": 50.0}, "how_its_cells_were_made": "The learned potential PET-MAD-S 1.6 cooled 6 melts of about 96 atoms (starting temperature 1900 to 2000 K) at 53 to 55 K/ps, under 1 GPa and with its pressure corrected to DFT's, to 45% of their starting temperature, and then to 300 K in a few ps. VASP, in r²SCAN+rVV10 without spin, then relaxed each glass's atoms and volume at 0 K. The melts were cooled under a load, which was chosen to bring six trial glasses near their measured densities. So fast a quench leaves more disorder than a real glass has, and the composition may really crystallise or unmix.", "cell": "Number 2 of 6. One cell's values scatter about the glass's.", "atoms_in_the_cell": {"Li": 36, "P": 12, "S": 48}, "structure": {"method": "A learned potential's quench, last relaxed in r²SCAN+rVV10 by our DFT code.", "cubic_cell_side_angstrom": 12.336, "positions_angstrom": {"Li": [[7.37, 10.84, 9.25], [10.4, 6.46, 6.07], [3.97, 1.91, 0.84], [3.03, 10.12, 10.46], [3.13, 6.34, 1.23], [8.39, 1.92, 11.0], [12.14, 3.5, 2.66], [7.25, 7.91, 8.34], [8.25, 10.88, 4.64], [0.0, 7.21, 12.33], [3.29, 9.34, 1.39], [2.09, 1.55, 4.99], [10.94, 11.08, 11.23], [7.68, 7.75, 0.46], [11.26, 8.92, 7.63], [5.83, 2.18, 4.53], [0.05, 5.44, 8.49], [1.29, 8.18, 8.69], [6.12, 5.51, 9.09], [11.07, 9.73, 1.83], [5.95, 6.68, 5.96], [5.17, 8.41, 3.35], [0.15, 0.95, 0.61], [2.43, 5.85, 6.48], [3.66, 12.09, 8.07], [1.38, 9.23, 5.85], [0.55, 6.23, 4.37], [5.75, 10.16, 0.69], [6.14, 5.7, 1.6], [4.45, 2.73, 8.82], [1.74, 11.72, 2.64], [9.82, 5.07, 10.89], [8.04, 1.27, 8.04], [0.8, 1.98, 9.24], [8.25, 0.26, 1.27], [4.71, 7.28, 10.99]], "P": [[3.65, 4.84, 3.85], [2.73, 4.91, 10.19], [10.1, 6.28, 2.75], [9.43, 8.04, 10.34], [5.82, 0.23, 11.42], [5.32, 12.18, 6.13], [4.68, 8.74, 7.83], [10.51, 0.92, 3.6], [1.18, 3.85, 11.49], [4.64, 11.6, 3.94], [8.54, 7.65, 3.55], [12.22, 11.71, 7.71]], "S": [[6.35, 1.87, 0.17], [2.92, 9.77, 7.75], [6.07, 9.13, 6.4], [4.63, 4.47, 10.78], [9.5, 0.1, 9.64], [9.73, 2.31, 2.13], [4.32, 1.66, 6.43], [1.47, 0.63, 7.34], [1.95, 1.97, 11.67], [9.78, 11.43, 2.87], [8.07, 6.04, 7.0], [10.13, 1.49, 0.25], [9.19, 8.53, 5.22], [0.25, 1.14, 3.11], [2.36, 4.08, 8.36], [5.23, 4.44, 5.1], [6.27, 10.83, 3.01], [11.17, 7.01, 10.16], [7.48, 4.18, 7.63], [5.44, 9.22, 9.66], [4.05, 11.75, 12.08], [10.62, 4.91, 4.16], [7.35, 11.22, 11.65], [9.56, 9.15, 12.06], [7.84, 6.7, 10.58], [11.67, 10.72, 6.06], [7.28, 0.46, 5.77], [0.86, 4.93, 0.82], [8.83, 3.45, 9.0], [3.91, 1.0, 3.18], [5.17, 7.88, 0.88], [0.51, 10.84, 0.76], [3.21, 6.85, 3.89], [0.16, 10.5, 9.32], [5.67, 0.68, 9.4], [11.72, 7.49, 2.48], [4.38, 6.71, 7.77], [10.86, 0.92, 8.29], [11.88, 3.74, 10.29], [1.51, 9.19, 12.22], [9.12, 5.64, 1.1], [2.26, 6.85, 10.52], [0.33, 7.09, 6.73], [6.83, 6.56, 3.74], [3.14, 10.16, 3.86], [4.2, 4.27, 1.96], [9.13, 9.16, 8.67], [1.93, 4.01, 4.59]]}}, "density": {"method": "The volume that VASP's r²SCAN+rVV10 gave after the learned potential's quench.", "known_error": "It was about 4% under the measured density in 32 chalcogenide glasses and films.", "g_per_cm3": 1.91}, "thermal_conductivity": {"method": "Calculated by the harmonic theory of Allen and Feldman, in r²SCAN+rVV10 without spin, by our plane-wave PAW DFT code. That relaxed the cell's atoms again at its volume, to 0.003 eV/Å, and found its force constants by perturbation theory, at 420 eV and Γ. They were interpolated to 4×4×4 wavevectors. The long-ranged forces of the Born charges are left out in this cell, where the filled and empty levels at that k-point, which may be a defect's, lie within 0.5 eV, and the levels there are smeared by 0.05 eV. A mode's diffusivity sums its couplings to the others by the heat flux, and we gave that sum's delta function a Gaussian's standard deviation of 0.84 meV, which is four spacings of the lower half of the modes. The modes have Bose–Einstein statistics, and the structure is frozen at every temperature. Anharmonicity, the long free paths of sound waves, any electrons' heat and a film's interfaces are left out.", "known_error": "It usually reads low, and it failed its check on changes. For about 35 chalcogenide glasses and films at room temperature, it gave a median of about 0.75 of the measured value, and 0.6 to 1.15 for eight in ten. Most bulk selenides read about 0.7, as did Ge₂Sb₂Te₅, the best-measured film, while one laboratory's films and two Te-rich glasses mostly read high. It followed the changes among bulk Ge–Ga–Se glasses, but among like tellurides it did worse than assuming none. Other temperatures are unchecked, and many such glasses soften or crystallise below 600 K.", "at_300_k_w_per_m_k": 0.387, "along_x_y_and_z_at_300_k_w_per_m_k": [0.412, 0.397, 0.351], "by_temperature_w_per_m_k": {"100 K": 0.276, "150 K": 0.331, "200 K": 0.36, "250 K": 0.377, "300 K": 0.387, "400 K": 0.398, "500 K": 0.403, "600 K": 0.407}}, "run_times": ["r²SCAN+rVV10 relaxation, perturbation theory and Allen–Feldman sums in our DFT code (96 atoms): 391 s on 16 vCPUs (AMD EPYC)."]}